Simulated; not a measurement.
{"formula": "CdTe", "space_group": "Fm-3m", "property": "phonon-limited electrical resistivity", "method": {"name": "Harmonic phonons and their coupling to the electrons by linear response in PBEsol, with spin–orbit coupling, and then the Boltzmann equation, whose result our own script scales to the converged plasma energy", "program": "dft", "known_error": "In our tests on 16 heavy metals it gave 0.6 to 1.3 times the measured resistivities, and typically 0.85 times."}, "notes": ["The mesh of phonons stands for a supercell 17 Å wide. The electrons' smearing of 0.4 eV, with which the phonons were calculated, can hide a weak charge-density wave. For the sums over the Fermi surface, the phonons and their coupling were interpolated onto a much denser mesh.", "In our tests on 19 superconductors, which were without spin–orbit coupling, λ in PBEsol missed the value inferred from experiment by a factor of 1.4 on average.", "It's in PBEsol since we don't run r²SCAN's linear response with spin–orbit coupling."], "caution": "Some of these results are doubtful; see the notes after them.", "values": {"resistivity_300K_microohm_cm": 95, "resistivity_rise_300K_percent_per_K": 0.34, "resistivity_77K_microohm_cm": 22, "resistivity_of_8nm_wire_along_best_of_three_axes_300K_microohm_cm": 110, "current_weighted_mean_free_path_300K_nm": 2.3, "drude_lifetime_300K_fs": 3.0, "electronic_thermal_conductivity_by_wiedemann_franz_300K_W_per_m_K": 7.7, "plasma_energy_eV": 4.2, "root_mean_square_fermi_speed_1e6_m_per_s": 0.54, "states_of_both_spins_at_fermi_level_per_eV_per_atom": 0.61, "electron_phonon_coupling_lambda": 1.01, "transport_electron_phonon_coupling": 2.13, "phonon_energy_below_which_half_of_the_transport_coupling_lies_meV": 5.6, "phonon_energy_below_which_half_of_the_resistivity_at_77K_lies_meV": 5.5}, "structure": {"cell": {"a": 6.044}, "sites": [["Cd", "4a", 0, 0, 0], ["Te", "4b", 0.5, 0.5, 0.5]], "relaxed_in": "r²SCAN+rVV10", "starting_structure": "a calculated one from the Materials Project"}, "ground_state": {"method": "r²SCAN+rVV10", "program": "dft", "energy_above_hull_meV_per_atom": 119, "magnetic_order": "none"}, "notes_on_the_results": {"notes": ["A separate calculation in r²SCAN, without spin–orbit coupling, found an imaginary harmonic phonon, of 2.5i meV. So the crystal may distort, or its softest phonons may depend much on the method or the meshes, and these values may be well off.", "The values aren't for the structure given, but for the one to which it relaxes again in PBEsol without dispersion forces or spin–orbit coupling, where its volume is 2.2% smaller.", "The density of states is averaged over much less than 0.1 eV, and a mean over that range differs from it.", "In μΩ cm, the resistivity is 1207 times the transport coupling, λ_tr, over the square of the plasma energy in eV, times 0.99 for how fully 300 K excites the phonons, and times 0.64 for the rest: the current favours the states that scatter least, and the bands change within kT of the Fermi level. The rise with temperature and the value at 77 K are by Ziman's formula, which at 77 K lay 10 to 80% above the full Boltzmann equation in our tests.", "The mean free path is so short that a real crystal's resistivity would begin to saturate, below the value given. The wire is a square one along an edge of the cubic cell, whose walls scatter every electron diffusely. Wires in other directions may differ: in our two tests on cubic metals, they gave up to 7% more in NiAl, and about twice as much in ReO₃.", "The mean free path isn't scaled to the converged plasma energy, and its convergence with the mesh for the Fermi surface wasn't checked. With an eighth of the points on the mesh for the Fermi surface, the resistivity comes out within 1%, and the wire's differs by under 1%. The full mesh's density of states is within 3% of the converged one. There were 2 runs, in which the phonons' mesh, the k-points and the Fermi surface's mesh stood for supercells of the following widths. At 13, 38 and 102 Å, the softest phonons depended much on their interpolation, and λ was 1.02. The run at 17, 34 and 110 Å gave this result. Correcting the interpolated phonons on a finer mesh of k-points moves λ by an estimated 26%, so it is rougher than usual.", "The Fermi level lies on a narrow peak, where the density of states is 35% above its mean over about 0.2 eV either way. The smeared phonons don't feel that peak, and scattering would wash it out, so λ may be too high.", "The remaining notes are on the crystal's structure and ground state.", "The crystal lies 119 meV per atom above another structure of this formula, a measured one (COD 9008840) in space group F-43m."]}, "run_times": {"this_property": ["PBEsol single point (2 atoms, 6×6×6 k-mesh): 8 s on 4 vCPUs (Intel Xeon).", "PBEsol relaxation, 2 runs (2 atoms, 4 steps): 12 s (16×16×16 k-mesh) and 14 s (12×12×12 k-mesh) on 4 vCPUs (Intel Xeon).", "PBEsol+SOC DFPT electron–phonon coupling with its ground state, Boltzmann resistivity and Eliashberg equations (2 atoms, 9×9×9 k-mesh, 3×3×3 q-mesh, 24×24×24 fine k- and q-mesh): 13 min on 16 vCPUs (Intel Xeon).", "PBEsol+SOC DFPT electron–phonon coupling with its ground state, Boltzmann resistivity and Eliashberg equations (2 atoms, 8×8×8 k-mesh, 4×4×4 q-mesh, 26×26×26 fine k- and q-mesh): 1.7 min on 60 vCPUs (Intel Xeon).", "Together these used 5.3 vCPU-hours."]}}